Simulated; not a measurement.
{"formula": "BPO4", "space_group": "I-4", "property": "point defect", "of": {"defect": "S on O's site"}, "method": {"name": "r²SCAN supercell at one k-point, searched from several starting structures in PBEsol, corrected for its size, and set against HSE06's band edges", "program": "VASP 6.6.1, with our DFT code for the band edges and the permittivity, and pydefect 0.10.1 for the correction", "known_error": "This sort of defect wasn't checked systematically, but donors' levels deeper than 0.1 eV were 0.4 eV from measured ones on average, and anion vacancies' 0.6 eV; formation energies were 0.5 eV off for Schottky and Frenkel pairs, nearly all in halides, and a like calculation of neutral oxygen vacancies was 0.8 eV off."}, "notes": ["Charges from +4 to −4 were calculated, in a supercell of 78 atoms whose images lie 9.7 Å apart. There, at one mean-value k-point, away from Γ, VASP relaxed 34 defect structures with PBEsol, and then, with r²SCAN, the best at each charge that the defect held. A relaxation stops, often at its first step in the second functional, once it is predicted to gain under 4 meV more in the first or 8 meV in the second, and that gain is counted. One that runs out of steps may have up to 50 meV left. The size correction (after Kumagai and Oba) uses a static permittivity of 4.6 to 5.1 by axis.", "The remaining notes are on the crystal's structure and ground state.", "The gap in r²SCAN is typically 20 to 30% too narrow, by our tests."], "caution": "Some of these results are doubtful; see the notes after them.", "values": {"stable_charges": null, "transition_levels": null, "formation_energy_with_fermi_level_at_valence_band_top_eV": null, "formation_energy_with_fermi_level_in_mid_gap_eV": null}, "structure": {"cell": {"a": 4.351, "c": 6.66}, "sites": [["B", "2a", 0, 0, 0], ["P", "2c", 0, 0.5, 0.25], ["O", "8g", 0.1387, 0.2414, 0.1231]], "relaxed_in": "r²SCAN", "starting_structure": "a measured one from the Crystallography Open Database"}, "ground_state": {"method": "r²SCAN", "program": "our DFT code", "energy_above_hull_meV_per_atom": 0, "magnetic_order": "none"}, "notes_on_the_results": {"notes": ["The band edges are HSE06's, by our DFT code, 9.5 eV apart. Aligned by the mean electrostatic potential, HSE06's valence-band top lies 0.91 eV below r²SCAN's, and its conduction-band bottom 0.36 eV above r²SCAN's, whose gap is 8.25 eV with the supercell's settings. Unless it is said below, a deep level stays put while those edges move, so its depth changes by that edge's shift.", "The defect's levels aren't settled, since at a charge of −4 the whole cell rearranged. Started from the same rearrangement, the perfect supercell gains nothing that matters in PBEsol, so the rearrangement is the defect's own, and reaches too far for this cell.", "The study goes on without counting those runs of the defect, so none of the numbers below is settled. As the Fermi level rises through the gap, the defect's charge goes from +4 to +3, then +2, then +1, then 0, then −2, then −3, then −4. (+4/+3) lies 0.00 eV above the valence-band top and 9.51 eV below the conduction-band bottom. (+3/+2) lies 0.28 eV above the valence-band top and 9.24 eV below the conduction-band bottom. (+2/+1) lies 1.34 eV above the valence-band top and 8.17 eV below the conduction-band bottom. (+1/0) lies 2.07 eV above the valence-band top and 7.44 eV below the conduction-band bottom. (0/−2) lies 7.64 eV above the valence-band top and 1.88 eV below the conduction-band bottom. It takes more than one electron at once (negative U), and there the charge −1 lies 0.29 eV higher. (−2/−3) lies 8.81 eV above the valence-band top and 0.70 eV below the conduction-band bottom. (−3/−4) lies 9.32 eV above the valence-band top and 0.19 eV below the conduction-band bottom.", "At a charge of 0, it has 1 B at 1.89 Å and 1 P at 1.95 Å, where O had 1 B at 1.46 Å and 1 P at 1.53 Å, and lies 0.6 Å off the site. At a charge of +1, with one unpaired electron and 76% of the atoms' spin on one S, it has 1 B at 2.03 Å and 1 P at 2.06 Å, where O had 1 B at 1.46 Å and 1 P at 1.53 Å, and lies 0.6 Å off the site. At a charge of +2, it has 1 O at 1.74 Å and 1 P at 2.12 Å, where O had 1 B at 1.46 Å and 1 P at 1.53 Å (of which 1 B is now 2.88 Å away), and lies 1.1 Å off the site. At a charge of −2, it has 1 B at 1.87 Å and 2 P at 2.07 to 2.48 Å, where O had 1 B at 1.46 Å and 1 P at 1.53 Å, and lies 1.1 Å off the site, and one O atom has moved 0.8 Å away from the defect's site. At a charge of −3, with one unpaired electron and 72% of the atoms' spin on one P and two O, it has 1 B at 1.90 Å and 2 P at 2.15 to 2.50 Å, where O had 1 B at 1.46 Å and 1 P at 1.53 Å, and lies 0.7 Å off the site, and one O atom has moved 1.3 Å away from the defect's site.", "Formation energy, not settled: 1.28 eV with the Fermi level in mid-gap (−2.42 eV at the valence-band top and −3.38 eV at the conduction-band bottom), under the conditions of growth that favour the defect most, with chemical potentials, counted from the elements at 0 K, of −0.03 eV for S and −3.12 eV for O, in equilibrium with solid B₂O₃ from the Materials Project and solid P₄S₁₀ from the Materials Project. Where the energy is below zero, the defect would form until it had moved the Fermi level.", "At a charge of −2 the defect can capture a hole from the valence-band top, which frees 7.34 eV. Its luminescence isn't settled, since its levels aren't, so these numbers are only for information. The atoms then move, by 3.7 amu^½ Å in mass-weighted distance, and give 1.83 eV to phonons, so the emission peaks at 5.51 eV. Of that relaxation, 0.34 eV is the correction for the cell's size, mostly for the ions' polarisation beyond it. The motion and its forces are only those within the cell. By the forces that set off that motion, the phonons' mean energy is 72 meV, and so the Huang–Rhys factor is 25. That makes the band 0.86 eV wide at half its height in the cold, and 0.91 eV at 300 K. The two states' parabolas cross 4.1 eV up, which is the classical barrier to capture without light. Any error in HSE06's gap passes into these energies. This capture is at the level (−1/−2), 7.34 eV above the valence-band top and 2.17 eV below the conduction-band bottom. That isn't among the levels above, since the state at a charge of −1 misses being stable by 0.29 eV where it comes nearest. In that state, with one unpaired electron and 75% of the atoms' spin on one P and two O, it has 1 B at 1.93 Å and 1 P at 2.01 Å, where O had 1 B at 1.46 Å and 1 P at 1.53 Å, and lies 0.6 Å off the site.", "At a charge of −4 at least one starting structure didn't settle, or rearranged the whole cell, and is left out. That near the valence-band top, and at so high a charge, (+4/+3) and (+3/+2) may not lie in the gap at all, given the error of the correction for the cell's size. That near the conduction-band bottom, and at so high a charge, (−3/−4) may not lie in the gap at all, given the error of the correction for the cell's size.", "These further numbers aren't settled. Another state at a charge of −4 isn't counted, since the whole cell rearranged. If it is counted, then by r²SCAN's own states, at +4, +3, +2, +1, 0, −1, −2, −3 and −4, (−2/−4) lies 0.90 eV below the conduction-band bottom.", "No charge more positive than +4 was calculated, though it may reach one, so a level may be missing, and the formation energy too high. An electron that might trap itself beside it wasn't sought. Only the nearest neighbours are listed, so longer bonds may be left out."]}, "run_times": {"this_property": ["Our DFT code, r²SCAN single point (6 atoms, 144 k-points): 3 s on 4 vCPUs (AMD EPYC).", "Our DFT code, HSE06 single point with band energies (6 atoms, 75 k-points, bands at 4 k-points): 16 s on 16 vCPUs (AMD EPYC).", "Our DFT code, r²SCAN single point with band energies (6 atoms, 7×7×7 k-mesh, bands at 4 k-points): 8 s on 4 vCPUs (AMD EPYC).", "Our DFT code, r²SCAN DFPT Γ-point phonons, permittivity and Born charges with their ground state (6 atoms, 144 k-points, further k-points of its own for the field's response): 12 s on 4 vCPUs (AMD EPYC).", "pydefect, finite-size charge corrections, 40 runs: 1 to 3 s each on 4 vCPUs (AMD EPYC), summing to 79 s.", "Its runs, timed or not, include those on the perfect crystal, and any on an element, but not those behind its hull of competing phases."]}}